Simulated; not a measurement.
{"formula": "La2BiO5", "space_group": "C2", "property": "band gap under pressure", "method": {"name": "r²SCAN, from cells of slightly less and more volume with the shape and atoms relaxed, at 0 K", "program": "dft", "known_error": "In our tests of r²SCAN on nine mostly stiff crystals without moments, the gap's dE/d ln V was on average 1.0 eV from the measured one and its dE/dP 7 meV per GPa, though a soft crystal's error per GPa can be many times that."}, "notes": ["The slopes leave out spin–orbit coupling, which can change them.", "The remaining notes are on the crystal's structure and ground state.", "The gap in r²SCAN is typically 20 to 30% too narrow, by our tests."], "structure": {"cell": {"a": 5.684, "b": 17.008, "c": 5.613, "beta": 93.78}, "sites": [["La", "2a", 0, 0, 0], ["La", "2a", 0, 0.3247, 0], ["La", "2a", 0, 0.6618, 0], ["La", "2b", 0, 0.1633, 0.5], ["Bi", "2b", 0, 0.5115, 0.5], ["Bi", "2b", 0, 0.8074, 0.5], ["O", "4c", 0.1603, 0.4259, 0.7337], ["O", "4c", 0.2351, 0.7451, 0.2616], ["O", "4c", 0.2383, 0.585, 0.7373], ["O", "4c", 0.2495, 0.2531, 0.2447], ["O", "4c", 0.248, 0.5518, 0.2616]], "relaxed_in": "r²SCAN", "starting_structure": "a calculated one from the Alexandria database"}, "values": {"gap_slope_with_pressure_meV_per_GPa": 22.6, "gap_slope_with_log_volume_eV": -2.07, "least_direct_gap_slope_with_log_volume_eV": -3.1, "hydrostatic_bulk_modulus_GPa": 91.6}, "ground_state": {"method": "r²SCAN", "program": "dft", "energy_above_hull_meV_per_atom": 109, "band_gap_eV": 1.31, "band_gap_with_spin_orbit_eV": 1.32, "magnetic_order": "none"}, "notes_on_the_results": {"notes": ["With 2% less and more volume (steps of 0.02 in ln V), and the shape and atoms relaxed, the pressure changes by +1.92 and −1.75 GPa, which is a bulk modulus of 91.6 GPa. Each 1% of volume changes a by 0.27%, b by 0.47% and c by 0.25%, and the angles too.", "The r²SCAN gap changes by +41 meV when squeezed and by −42 meV when stretched, so dE/d ln V is −2.07 eV and dE/dP is 22.6 meV per GPa.", "The least direct gap changes by +63 meV when squeezed and by −61 meV when stretched, so its dE/d ln V is −3.10 eV and its dE/dP is 33.9 meV per GPa."]}, "run_times": {"this_property": ["r²SCAN relaxation in a fixed cell, 7 runs (16 atoms, 135 k-points): from 21 s (3 steps) to 49 s (8 steps) on 16 vCPUs (AMD EPYC), summing to 3.9 min.", "r²SCAN single point with band energies, 3 runs (16 atoms, 32 k-points): from 12 s (bands at 47 k-points) to 13 s (bands at 65 k-points) on 16 vCPUs (AMD EPYC), summing to 37 s.", "Together these used 73 vCPU-minutes."]}}